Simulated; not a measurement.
{"formula": "Cu2FeGeS4", "space_group": "I-42m", "property": "quasiparticle band gap", "method": {"name": "G₀W₀ from r²SCAN, without phonons or spin–orbit coupling, but for the values that name the coupling", "program": "VASP 6.6.1", "known_error": "In our tests on 16 magnetic insulators of 3d metals, G₀W₀ from r²SCAN missed the measured gap, mostly an optical one, by 0.35 eV on average and by 1.1 at worst, and was usually too narrow."}, "notes": ["Whether the gap is direct is judged in the zone of the magnetic cell, which is twice as large as the crystal's primitive cell and folds its bands.", "VASP gives the quasiparticle levels, in the ground state's magnetic order, and our own scripts extrapolate them in k-points and basis and interpolate them between k-points.", "The remaining notes are on the crystal's structure and ground state.", "r²SCAN can choose the wrong magnetic order, or give one to a crystal that really has none."], "caution": "Some of these results are doubtful; see the notes after them.", "structure": {"cell": {"a": 5.313, "c": 10.437}, "sites": [["Cu", "4d", 0, 0.5, 0.25], ["Fe", "2a", 0, 0, 0], ["Ge", "2b", 0, 0, 0.5], ["S", "8i", 0.2452, 0.2452, 0.3741]], "relaxed_in": "r²SCAN", "starting_structure": "a measured one from the Crystallography Open Database"}, "values": {"band_gap_eV": 1.2, "gap_type": "indirect, but nearly direct", "least_direct_gap_eV": 1.23, "numerical_error_eV": 0.19, "band_gap_with_spin_orbit_eV": 1.17, "band_gap_in_r²SCAN_eV": 0.79, "quasiparticle_weight_at_valence_top": 0.62, "quasiparticle_weight_at_conduction_bottom": 0.67}, "ground_state": {"method": "r²SCAN", "program": "our DFT code", "energy_above_hull_meV_per_atom": 0, "band_gap_eV": 0.78, "magnetic_order": "antiferromagnetic"}, "notes_on_the_results": {"notes": ["Other k-points, in another valley or along a flat band, lie so near an edge in energy that whether the gap is direct is too close to tell.", "In r²SCAN the valence-band top lies elsewhere.", "By their charge within the atoms' spheres, at the nearest k-points that were calculated, the states at the top are 64% Fe d, and those at the bottom 39% Fe d and 13% S p. In these runs r²SCAN's own gap is 0.79 eV, and these two states lie 0.96 eV apart in it. The electrons' permittivity ε∞, in the RPA on r²SCAN's orbitals, is 9.9 on the finest mesh, and 10.4 on the one before. The quasiparticles' weights Z are 0.62 at the top and 0.67 at the bottom.", "Convergence: meshes of 3 and 8 k-points, with the screening and the empty bands cut off at 100 eV, put the two edge states 1.13 eV apart. Extrapolating the mesh changes that by +0.02 eV, and extrapolating the basis by +0.05 eV. These steps are numerical, and only their sum is G₀W₀'s gap. The basis's effect was found on a coarse mesh, in the chemical cell with parallel spins, with cutoffs of up to 370 eV, and carried to these states by a fit on their orbitals. The gap's numerical error is about ±0.19 eV, mostly from the basis.", "With spin–orbit coupling and the spins along c, the gap is 1.17 eV. The shifts are those of like states in self-consistent r²SCAN+U, at the edges' k-points and others near them in energy. That run has a U of 4 eV, starts from the collinear filling of the d orbitals, and tries no other."]}, "run_times": {"this_property": ["Our DFT code, r²SCAN single point with band energies (16 atoms, 128 k-points, bands at 1 k-point, spin-polarised): 14 s on 16 vCPUs (AMD EPYC)."]}}